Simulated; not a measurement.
{"formula": "InSb2S4F", "space_group": "C2/m", "property": "Seebeck coefficient against doping and temperature", "of": {"carriers": "holes"}, "method": {"name": "Boltzmann equation at a constant relaxation time, on r²SCAN's bands with spin–orbit coupling and without rVV10", "program": "The DFT code and BoltzTraP2 26.3.1", "known_error": "In our only tests with gaps over 1 eV in r²SCAN, on three oxides and TiCoSb, whose gaps reach 2.2 eV, it fell short of all 14 measured coefficients, typically by a third. Our checks add no k-points between the lines that a note describes, so a value can occasionally be off by several times what they show, above all where many bands cross near an edge, as in a supercell."}, "notes": ["Each mass is that of one parabolic band with as many holes and the same conductivity or Seebeck coefficient.", "The values without an axis are for grains of all orientations side by side. In so low a symmetry the axes are the conductivity's principal ones, which are found anew at each doping and temperature.", "While one sign of carrier conducts, the coefficient depends on how the relaxation time changes with energy, and not on its length. The second set of values has scattering in proportion to the density of states, which in doped crystals missed measurements by more, nearly always falling short, and sometimes had the wrong sign.", "Doping only moves the Fermi level in the static crystal's bands, which is crude at 10²¹ per cm³. Phonon drag and polarons are left out, and whether the crystal can be so doped or so heated isn't calculated.", "The remaining notes are on the crystal's structure and ground state.", "The gap in r²SCAN+rVV10 is typically 20 to 30% too narrow, by our tests."], "caution": "Some of these results are doubtful; see the notes after them.", "structure": {"cell": {"a": 19.84, "b": 3.77, "c": 10.92, "beta": 116.94}, "sites": [["In", "4i", 0.164, 0, 0.4598], ["Sb", "4i", 0.1982, 0, 0.0963], ["Sb", "4i", 0.4464, 0, 0.2446], ["S", "4i", 0.0355, 0, 0.2483], ["S", "4i", 0.1844, 0, 0.855], ["S", "4i", 0.2921, 0, 0.6605], ["S", "4i", 0.4075, 0, 0.9952], ["F", "4i", 0.3712, 0, 0.4718]], "relaxed_in": "r²SCAN+rVV10", "starting_structure": "a calculated one from the Open Quantum Materials Database"}, "values": {"net_doping_per_cm3": [1e+18, 1e+19, 1e+20, 1e+21], "seebeck_coefficient_microvolt_per_K": {"300 K": [593, 395, 202, 46], "600 K": [671, 473, 277, 108], "900 K": [724, 529, 332, 154]}, "seebeck_coefficient_with_scattering_by_density_of_states_microvolt_per_K": {"300 K": [558, 360, 167, -1], "600 K": [626, 428, 231, 50], "900 K": [660, 474, 277, 96]}, "seebeck_coefficient_by_axis_microvolt_per_K": {"best conducting": {"300 K": [583, 385, 190, 64], "600 K": [652, 454, 257, 132], "900 K": [753, 557, 360, 176]}, "second": {"300 K": [618, 420, 228, 33], "600 K": [701, 503, 306, 82], "900 K": [700, 503, 306, 127]}, "third": {"300 K": [578, 380, 183, 23], "600 K": [650, 452, 256, 95], "900 K": [699, 510, 314, 141]}}, "conductivity_over_relaxation_time_1e18_per_ohm_m_s": {"300 K": [0.019, 0.19, 1.9, 14], "600 K": [0.016, 0.16, 1.6, 12], "900 K": [0.013, 0.13, 1.3, 11]}, "conductivity_over_relaxation_time_by_axis_1e18_per_ohm_m_s": {"best conducting": {"300 K": [0.03, 0.3, 2.9, 20], "600 K": [0.023, 0.23, 2.2, 18], "900 K": [0.018, 0.18, 1.8, 17]}, "second": {"300 K": [0.018, 0.18, 1.9, 18], "600 K": [0.019, 0.19, 1.9, 15], "900 K": [0.017, 0.17, 1.6, 12]}, "third": {"300 K": [0.0093, 0.093, 0.88, 4.2], "600 K": [0.0067, 0.067, 0.64, 4.0], "900 K": [0.0051, 0.051, 0.49, 3.7]}}, "undoped_seebeck_coefficient_microvolt_per_K": {"900 K": -463}, "undoped_seebeck_coefficient_with_scattering_by_density_of_states_microvolt_per_K": {"900 K": -761}, "undoped_seebeck_coefficient_by_axis_microvolt_per_K": {"best conducting": {"900 K": -732}, "second": {"900 K": -392}, "third": {"900 K": -32}}, "undoped_conductivity_over_relaxation_time_1e18_per_ohm_m_s": {"900 K": 0.0011}, "undoped_conductivity_over_relaxation_time_by_axis_1e18_per_ohm_m_s": {"best conducting": {"900 K": 0.0014}, "second": {"900 K": 0.0014}, "third": {"900 K": 0.00065}}, "undoped_carriers_of_each_sign_per_cm3": {"900 K": 2e+16}, "fermi_level_below_the_valence_band_top_eV": {"300 K": [-0.12, -0.06, 0.01, 0.15], "600 K": [-0.29, -0.17, -0.04, 0.13], "900 K": [-0.49, -0.31, -0.12, 0.09]}, "conductivity_mass_in_electron_masses": {"300 K": [1.5, 1.5, 1.5, 2.0], "600 K": [1.7, 1.7, 1.8, 2.3], "900 K": [2.1, 2.1, 2.1, 2.5]}, "seebeck_mass_in_electron_masses": {"300 K": [2.2, 2.2, 2.1, 1.6], "600 K": [2.0, 2.0, 2.0, 2.0], "900 K": [2.0, 2.0, 2.0, 2.1]}, "highest_power_factor_over_relaxation_time_1e10_W_per_m_K2_s": {"300 K": 8.2, "600 K": 16, "900 K": 26}, "doping_at_that_power_factor_per_cm3": {"300 K": 2e+20, "600 K": 4e+20, "900 K": 1e+21}, "seebeck_coefficient_at_that_power_factor_microvolt_per_K": {"300 K": 159, "600 K": 167, "900 K": 154}, "gap_of_these_bands_eV": 1.44}, "ground_state": {"method": "r²SCAN+rVV10", "program": "dft", "energy_above_hull_meV_per_atom": 52, "magnetic_order": "none"}, "notes_on_the_results": {"notes": ["The bands have a gap of 1.44 eV, against a gap of 1.48 eV without spin–orbit coupling.", "Within 0.3 eV of their top, the valence bands have maxima at the zone-boundary point k = (1, 0, −0.5) (one valley), at a point near k = (0.03, 0.25, 0.14) (2 valleys, 0.18 eV lower) and at a point near k = (0.99, 0.12, −0.5) (2 valleys, 0.20 eV lower). Here k is in the reciprocal axes of the conventional cell. Valleys with a barrier of under 15 meV between them count as one. Where two bands cross, the interpolation can make the crossing look like a valley.", "The sums count the calculated bands' states within 1.2 eV of the band edges, with BoltzTraP2's limit on the Fermi function's argument (fd._FD_XMAX) set to 60. For the second set, our script finds the mean squared velocity at each energy in bins of 0.005 meV, on up to eight randomly shifted k-meshes.", "BoltzTraP2 interpolated the bands from 610 k-points that symmetry leaves distinct, and misses further points near the edges by about 1 meV. The crystal's lattice planes lie up to 9.7 Å apart, so each k-point near a band edge was put on a line of 12 across the zone, at right angles to those planes. As a check, the sums were repeated with lines of half as many, and with a Fourier series that is smoother from one line to the next, each time with other random shifts. That changes the given tables of Seebeck coefficients and conductivities by 2% or less, with a coefficient's size taken as at least 86 μV/K and at most 500.", "At 900 K and light doping, the undoped crystal's own electrons and holes shrink the second set's values. Those values then hang on the gap.", "The undoped values hang on the gap, and the coefficient above all on the assumption that electrons and holes have the same relaxation time. At 900 K they hold only for a perfect crystal, since a real one's defects can outnumber so few carriers. At 300 and 600 K so few carriers cross the gap that they aren't given.", "The highest power factor is sought among the dopings of 10¹⁷ to 10²¹ per cm³ that give the coefficient the carriers' own sign, and leave the Fermi level within 0.5 eV of the gap. At 900 K it is still rising at one of those limits."]}, "run_times": {"this_property": ["r²SCAN single point (16 atoms, 36 k-points): 11 s on 4 vCPUs (AMD EPYC).", "r²SCAN single point (16 atoms, 120 k-points): 10 s on 16 vCPUs (AMD EPYC).", "r²SCAN single point with band energies, 2 runs (16 atoms, 36 k-points): 6 s (bands at 26 k-points) and 15 s (bands at 84 k-points) on 16 vCPUs (AMD EPYC).", "r²SCAN single point with band energies (16 atoms, 36 k-points, bands at 10 k-points): 15 s on 4 vCPUs (AMD EPYC).", "r²SCAN+SOC single point with band energies, 3 runs (16 atoms, 36 k-points): from 17 s (bands at 36 k-points) to 62 s (bands at 168 k-points) on 16 vCPUs (AMD EPYC), summing to 2.0 min.", "r²SCAN+SOC single point with band energies, 2 runs (16 atoms, 36 k-points): 2.2 min (bands at 182 k-points) and 2.5 min (bands at 183 k-points) on 16 vCPUs (Intel Xeon).", "BoltzTraP2, band interpolation and Boltzmann transport, 3 runs (16 atoms, 12 bands): from 17 s to 20 s (both of those: 610 irreducible k-points) on 4 vCPUs (AMD EPYC), summing to 55 s.", "BoltzTraP2, band interpolation and search for valleys (16 atoms, 12 bands, 251 irreducible k-points): 3 s on 4 vCPUs (Intel Xeon).", "Together these used 2.0 vCPU-hours."]}}